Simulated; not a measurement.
{"material": "amorphous Y₀.₉Si₀.₁O₁.₅₅ on 4H-SiC", "family": "amorphous insulators on GaN and silicon carbide", "design": {"channel": "4H-SiC", "host": "Y", "guest": "Si", "share": 0.1, "nitrogen": 0}, "what": "one cell of amorphous Y₀.₉Si₀.₁O₁.₅₅", "formula": "Y36O62Si4", "method": "Quenched from the melt with the learned potential PET-MAD, which also gave the vibrations, and relaxed with its cell in r²SCAN (our DFT code). The gap with vibrations is from one snapshot, so its difference from the gap at rest is noisy. A gap is at Γ. It passes over one filled level for every 20 anions, and up to as many empty ones that are spread over fewer than ten atoms. The optical permittivity is from r²SCAN in VASP.", "check_against_measurements": {"summary": "Barriers for holes were compared with 18 photoemission values from three groups, mostly of simple oxides on GaN. A change of insulator within one group's values was 0.63 eV off, against 1.03 eV for predicting no change, but among the metal oxides alone it was hardly better than predicting no change. Barriers for electrons failed the same check (1.6 eV off, no better than no change), and oxynitrides, the interface's own dipole and the other properties are unchecked.", "properties": {"barrier for holes": {"bar": "missed, with an error in a change of 0.63 eV, where 0.5 was allowed and predicting no change gives 1.03", "least_change_taken_as_resolved": "0.65 eV"}}, "failed": {"barrier for electrons": "an error in a change of 1.63 eV, against a bar of 0.50 and 1.60 for predicting no change"}}, "known_limit": "Against 12 measured cases on GaN and SiC, ten of this method's conduction edges were within about 0.8 eV, as often high as low. MgO's was about 3 eV too low, and that of an oxide of Al and Ti 1.5 eV too high. So a change in the barrier for electrons between insulators was no better than predicting none.", "caveats": ["By our own rule, a cell is partly crystallised if its cations' strongest Bragg peak is over half a perfect crystal's. Glassy ones have 0.15 to 0.4 of it, and some lie between.", "The hybrid's gaps of these glasses can miss those of real films by about 2 eV either way. Silica's is 9.9 eV against a measured 8.9 (Afanas'ev and Stesmans, 2000), and MgO's barriers on GaN are 2.3 eV for holes and 0.1 for electrons, against a measured 1.2 and 2.8 (Supardan and colleagues, 2019)."], "quench_ps": 13.8, "partly_crystallised": false, "density_g_cm3": 4.839, "optical_permittivity_zz": 3.68, "gap_ev": {"r2scan": 4.085, "hse06": 5.083, "dielectric_dependent_pbe0": 6.014, "dielectric_dependent_pbe0_with_vibrations": 5.871}, "cations": {"Si": {"anions_around": 4.0, "median_bond_angstrom": 1.638}, "Y": {"anions_around": 6.583, "median_bond_angstrom": 2.291}}, "largest_force_left_ev_angstrom": 0.031, "structure_from_learned_potential": {"lattice_angstrom": [[11.5, 0.0, 0.0], [0.0, 11.5, 0.0], [0.0, 0.0, 11.5]], "sites_fractional": [["Y", 0.8173, 0.2858, 0.7578], ["O", 0.8674, 0.2711, 0.1064], ["Y", 0.5474, 0.4336, 0.3033], ["O", 0.5627, 0.3058, 0.4419], ["Y", 0.0279, 0.0528, 0.7691], ["O", 0.3672, 0.5668, 0.5566], ["O", 0.8781, 0.141, 0.6357], ["O", 0.18, 0.0853, 0.886], ["O", 0.4214, 0.9482, 0.7587], ["Y", 0.7816, 0.0935, 0.0094], ["Si", 0.9509, 0.2929, 0.9924], ["Y", 0.5246, 0.791, 0.7768], ["O", 0.1229, 0.8297, 0.9484], ["O", 0.1619, 0.5672, 0.9141], ["Y", 0.2871, 0.2123, 0.7743], ["O", 0.027, 0.7345, 0.2119], ["O", 0.1864, 0.6748, 0.4191], ["Y", 0.1485, 0.11, 0.084], ["Y", 0.6967, 0.1946, 0.5077], ["O", 0.5874, 0.5814, 0.461], ["O", 0.3591, 0.4262, 0.3502], ["O", 0.6667, 0.9513, 0.7671], ["Y", 0.2765, 0.9085, 0.8724], ["Y", 0.1987, 0.3319, 0.2857], ["Y", 0.0932, 0.8391, 0.3553], ["O", 0.7301, 0.4582, 0.7535], ["Y", 0.3154, 0.5367, 0.7593], ["Y", 0.5798, 0.8691, 0.1409], ["O", 0.4199, 0.9511, 0.2481], ["O", 0.13, 0.1614, 0.6628], ["O", 0.4547, 0.1971, 0.8762], ["O", 0.1529, 0.8985, 0.7111], ["O", 0.3246, 0.9874, 0.0529], ["O", 0.9159, 0.6122, 0.7305], ["Y", 0.8771, 0.9003, 0.5301], ["Si", 0.4948, 0.6267, 0.559], ["O", 0.7532, 0.764, 0.5233], ["Si", 0.7745, 0.8749, 0.8137], ["Y", 0.8823, 0.4112, 0.3247], ["Y", 0.0179, 0.2437, 0.5276], ["Y", 0.0404, 0.7512, 0.791], ["O", 0.2238, 0.2439, 0.453], ["Y", 0.2587, 0.7615, 0.5922], ["O", 0.4861, 0.5965, 0.2145], ["O", 0.6211, 0.048, 0.0956], ["Y", 0.4971, 0.6079, 0.0312], ["Y", 0.94, 0.0873, 0.2924], ["Y", 0.0387, 0.5841, 0.51], ["Y", 0.7526, 0.5973, 0.6178], ["O", 0.9061, 0.4096, 0.9228], ["O", 0.8539, 0.2372, 0.3946], ["O", 0.204, 0.3717, 0.8134], ["O", 0.0843, 0.2995, 0.0247], ["O", 0.2846, 0.9003, 0.4628], ["O", 0.2119, 0.5134, 0.1623], ["O", 0.2915, 0.7711, 0.1637], ["O", 0.8929, 0.9007, 0.3344], ["O", 0.4076, 0.4809, 0.9245], ["O", 0.2923, 0.2441, 0.1141], ["O", 0.9306, 0.1845, 0.8975], ["O", 0.3378, 0.7277, 0.7777], ["O", 0.079, 0.1954, 0.2435], ["Y", 0.8036, 0.5897, 0.8937], ["Y", 0.4629, 0.1613, 0.0644], ["O", 0.5536, 0.6075, 0.6875], ["Y", 0.4852, 0.9169, 0.4349], ["O", 0.4094, 0.3742, 0.701], ["O", 0.7291, 0.4785, 0.2386], ["Y", 0.3906, 0.3271, 0.5199], ["Y", 0.8992, 0.831, 0.108], ["O", 0.8518, 0.5497, 0.4516], ["O", 0.9366, 0.0282, 0.11], ["O", 0.4655, 0.7674, 0.5577], ["O", 0.9428, 0.6888, 0.9716], ["O", 0.8979, 0.8909, 0.7411], ["O", 0.5932, 0.8219, 0.3261], ["O", 0.7354, 0.7582, 0.1544], ["O", 0.5136, 0.7838, 0.9735], ["O", 0.0574, 0.4212, 0.3942], ["O", 0.805, 0.9149, 0.9452], ["Y", 0.1291, 0.6784, 0.064], ["Y", 0.7039, 0.3718, 0.0755], ["O", 0.6457, 0.5141, 0.9707], ["O", 0.0401, 0.0414, 0.4564], ["O", 0.0181, 0.7791, 0.5296], ["O", 0.547, 0.3128, 0.1495], ["Y", 0.2231, 0.0658, 0.5243], ["O", 0.6019, 0.0381, 0.5252], ["Y", 0.3124, 0.606, 0.2944], ["Y", 0.5375, 0.0853, 0.7139], ["Y", 0.0461, 0.47, 0.7866], ["Si", 0.3041, 0.914, 0.1758], ["O", 0.3779, 0.1482, 0.6124], ["O", 0.6959, 0.2532, 0.9232], ["O", 0.7252, 0.7416, 0.8029], ["O", 0.9623, 0.376, 0.6473], ["Y", 0.7232, 0.6941, 0.3417], ["O", 0.1808, 0.9653, 0.2241], ["O", 0.1448, 0.6042, 0.6728], ["Y", 0.5604, 0.3768, 0.8168], ["Y", 0.2452, 0.4074, 0.0051], ["O", 0.6456, 0.2449, 0.682]]}, "structure_after_r2scan": {"lattice_angstrom": [[11.73, 0.078, 0.072], [0.078, 11.333, -0.438], [0.072, -0.438, 11.129]], "sites_fractional": [["Y", 0.8195, 0.2828, 0.7515], ["O", 0.8645, 0.2755, 0.1086], ["Y", 0.5482, 0.422, 0.3001], ["O", 0.5667, 0.2723, 0.4083], ["Y", 0.0362, 0.0532, 0.745], ["O", 0.3599, 0.5807, 0.5505], ["O", 0.8821, 0.1244, 0.6267], ["O", 0.1854, 0.094, 0.8781], ["O", 0.427, 0.9609, 0.7729], ["Y", 0.7856, 0.0922, 0.9987], ["Si", 0.9507, 0.299, 0.995], ["Y", 0.5197, 0.7942, 0.7851], ["O", 0.1269, 0.8395, 0.9683], ["O", 0.1738, 0.5651, 0.9248], ["Y", 0.2915, 0.2009, 0.749], ["O", 0.0316, 0.7321, 0.2162], ["O", 0.1707, 0.6701, 0.4317], ["Y", 0.1484, 0.1098, 0.0815], ["Y", 0.7016, 0.1841, 0.4908], ["O", 0.5831, 0.5591, 0.4726], ["O", 0.3662, 0.4249, 0.3503], ["O", 0.6712, 0.9647, 0.7944], ["Y", 0.2724, 0.9129, 0.8761], ["Y", 0.1989, 0.349, 0.2827], ["Y", 0.0792, 0.8353, 0.3774], ["O", 0.7313, 0.4611, 0.7497], ["Y", 0.3103, 0.5366, 0.7591], ["Y", 0.6151, 0.8783, 0.1225], ["O", 0.3904, 0.9977, 0.294], ["O", 0.1495, 0.1422, 0.6336], ["O", 0.4535, 0.2107, 0.8659], ["O", 0.146, 0.8862, 0.7221], ["O", 0.3301, 0.9915, 0.0671], ["O", 0.9145, 0.609, 0.7236], ["Y", 0.8317, 0.9042, 0.5257], ["Si", 0.4909, 0.6215, 0.5684], ["O", 0.7267, 0.7562, 0.5103], ["Si", 0.7679, 0.8719, 0.8297], ["Y", 0.8861, 0.3997, 0.3129], ["Y", 0.0338, 0.2434, 0.518], ["Y", 0.0312, 0.757, 0.803], ["O", 0.23, 0.2553, 0.4437], ["Y", 0.2573, 0.7599, 0.6027], ["O", 0.5034, 0.6033, 0.2415], ["O", 0.6256, 0.0683, 0.0948], ["Y", 0.4885, 0.6121, 0.0488], ["Y", 0.9468, 0.083, 0.2876], ["Y", 0.0227, 0.5872, 0.5238], ["Y", 0.748, 0.5968, 0.6127], ["O", 0.8945, 0.4133, 0.9307], ["O", 0.8601, 0.2351, 0.3946], ["O", 0.205, 0.366, 0.8036], ["O", 0.0791, 0.3217, 0.0327], ["O", 0.2843, 0.8783, 0.4647], ["O", 0.24, 0.5258, 0.1684], ["O", 0.3115, 0.7821, 0.1798], ["O", 0.8766, 0.9089, 0.3297], ["O", 0.4068, 0.4882, 0.9212], ["O", 0.2879, 0.2459, 0.1123], ["O", 0.938, 0.1858, 0.893], ["O", 0.3381, 0.7349, 0.7882], ["O", 0.0777, 0.205, 0.2458], ["Y", 0.7951, 0.5964, 0.8972], ["Y", 0.4608, 0.1662, 0.0552], ["O", 0.5345, 0.5953, 0.7029], ["Y", 0.4872, 0.9232, 0.4502], ["O", 0.4067, 0.3701, 0.6843], ["O", 0.7253, 0.4705, 0.2412], ["Y", 0.4031, 0.3042, 0.5017], ["Y", 0.9026, 0.8219, 0.1191], ["O", 0.8475, 0.5362, 0.4548], ["O", 0.9386, 0.0227, 0.0984], ["O", 0.4782, 0.7666, 0.5688], ["O", 0.9479, 0.6842, 0.9658], ["O", 0.8919, 0.899, 0.7709], ["O", 0.5819, 0.838, 0.3062], ["O", 0.7408, 0.7326, 0.1462], ["O", 0.5199, 0.7817, 0.9825], ["O", 0.0523, 0.4203, 0.3994], ["O", 0.7743, 0.8917, 0.9761], ["Y", 0.1547, 0.6906, 0.0778], ["Y", 0.7022, 0.3755, 0.0611], ["O", 0.6375, 0.5207, 0.97], ["O", 0.0529, 0.0375, 0.4397], ["O", 0.9796, 0.7834, 0.5316], ["O", 0.5366, 0.3312, 0.1213], ["Y", 0.2391, 0.0625, 0.449], ["O", 0.6388, 0.0157, 0.5331], ["Y", 0.3243, 0.6149, 0.3237], ["Y", 0.5517, 0.0899, 0.7204], ["Y", 0.0457, 0.4752, 0.804], ["Si", 0.3068, 0.9288, 0.1957], ["O", 0.3996, 0.1196, 0.5733], ["O", 0.7007, 0.2417, 0.9072], ["O", 0.719, 0.7406, 0.7909], ["O", 0.9734, 0.3606, 0.6633], ["Y", 0.6842, 0.677, 0.3255], ["O", 0.1762, 0.9707, 0.236], ["O", 0.1402, 0.6092, 0.6855], ["Y", 0.557, 0.3933, 0.8023], ["Y", 0.2542, 0.4031, 0.0], ["O", 0.6448, 0.2505, 0.6657]]}, "run_times": ["r²SCAN and HSE06 on the channel's crystal in our DFT code (8 atoms): 8 s on 16 vCPUs (Intel Xeon).", "melt, quench and vibrations of the glass with PET-MAD, 6 runs (102 atoms): 940 to 2,115 s each on 4 vCPUs (AMD EPYC, Intel Xeon).", "r²SCAN relaxation of the glass in our DFT code, 6 runs (102 atoms): 167 to 469 s each on 16 vCPUs (AMD EPYC, Intel Xeon).", "levels of the glass in our DFT code, once with HSE06 and twice with dielectric-dependent PBE0, 6 runs (102 atoms): 212 to 444 s each on 16 vCPUs (AMD EPYC, Intel Xeon).", "melt and quench of the insulator on the channel with PET-MAD, 10 runs (277 atoms): 770 to 5,447 s each on 16 vCPUs (AMD EPYC, Intel Xeon).", "r²SCAN relaxation of the stack in our DFT code, 10 runs (373 atoms): 178 to 652 s each on 16 vCPUs (AMD EPYC, Intel Xeon)."]}